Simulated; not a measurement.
{"title": "Infrared bands before and after a step. Si₂H₆(g) → SiH₃* + SiH₃*, at the two atoms of one dimer (bare Ge and bare Ge) on otherwise H-covered Si(001)-2×1", "sort": "dissociative adsorption", "process": "epitaxy on Si from the vapour, or its doping, pretreatment or contamination", "equation": "Si₂H₆(g) → SiH₃* + SiH₃*", "surface": "H-covered Si(001)-2×1: rows of dimers, eight to a cell. Each dangling bond bears H, except at the reacting site. The site is the two atoms of one dimer (Ge and Ge), which are bare. What it costs to uncover a site isn't counted. In the equation, * marks a group on the surface.", "molecules": ["disilane"], "series": [{"series": "dissociative adsorption, as the site's atoms change (reaction: Si₂H₆(g) → SiH₃* + SiH₃*; crystal: Si; face: (001)-2×1; cover of the other sites: H; site: the two atoms of one dimer)", "what_changes": "the site's atoms", "here": "at the two atoms of one dimer (bare Ge and bare Ge)"}, {"series": "dissociative adsorption, as the reaction changes (crystal: Si; face: (001)-2×1; cover of the other sites: H; at the two atoms of one dimer (bare Ge and bare Ge))", "what_changes": "the reaction", "here": "Si₂H₆(g) → SiH₃* + SiH₃*"}, {"series": "dissociative adsorption, as the crystal changes (reaction: Si₂H₆(g) → SiH₃* + SiH₃*; face: (001)-2×1; cover of the other sites: H; strain: that of growth on Si; at the two atoms of one dimer (bare Ge and bare Ge))", "what_changes": "the crystal", "here": "Si"}, {"series": "dissociative adsorption, as the face changes (reaction: Si₂H₆(g) → SiH₃* + SiH₃*; crystal: Si; cover of the other sites: H; site's atoms: Ge and Ge)", "what_changes": "the face", "here": "(001)-2×1, at the two atoms of one dimer (bare Ge and bare Ge)"}, {"series": "dissociative adsorption, as the site changes (reaction: Si₂H₆(g) → SiH₃* + SiH₃*; crystal: Si; face: (001)-2×1; cover of the other sites: H; site's atoms: Ge and Ge)", "what_changes": "the site", "here": "at the two atoms of one dimer (bare Ge and bare Ge)"}], "method": {"structures": "The slab has 7 atomic layers, and was built at the bulk's r²SCAN+rVV10 lattice constants. Its lowest two layers are held, as is the underside's ending of H. The top's reconstruction and cover were chosen, and weren't tested against others. A learned potential (or in a few steps a rule) proposed the step's product, and r²SCAN+rVV10 in our DFT code relaxed it and the surface before the step. Lower forms may exist. The periodic cell is 15.37 by 15.37 Å at 90°, with about 10 Å of vacuum along z. For this record each method relaxed all but the 64 held atoms again, in that same cell, by our quasi-Newton optimiser on VASP's forces, to 0.015 eV/Å unless a doubt says otherwise.", "dft": "Plane-wave PAW DFT in VASP 6.6.1, with a cutoff of 520 eV, the single k-point (0.25, 0.25), Gaussian smearing of 0.02 eV, a dipole correction, and no spin unless a note says so. A value is r²SCAN+rVV10's unless it names another method.", "vibrations": "Each method's force constants are from central differences of its forces, at ±0.03 Å, or ±0.015 Å for an H on C, N, O, F or another H. Only the atoms whose positions are listed move: the added and the reacting groups, some other groups whose bond to H the step stretches, shortens or turns, and some of the atoms that hold them. The others are held in place, and atoms that a translation of the slab relates share their constants.", "bands": "A band gathers nearby modes with one assignment, and gives their summed intensity and their mean wavenumber, weighted by the intensities of r²SCAN+rVV10's modes. Another method's modes, and those with every moving H replaced by D, are matched by overlap, and left out where that is poor. Modes under 300 cm⁻¹ aren't given, nor the slab's own, nor most that are dark because like groups move out of phase. A band's coupling is the kinetic energy that the held neighbours would have as free masses, as a share of its own. It's stated from 4%, where the band is less sure, and the band is left out from 8%, or from 30% for a ligand's own motion. Some that are given still lie among the slab's own phonons, and would mix with them.", "assignments": "Our code makes the assignments, by each bond's share of the potential energy and the bends' kinetic energies. Shares are rough for bends, and for bonds in a ring or a bridge, so a name with a share under half is unsure too. “On” lists a group's bonded neighbours, and a dash says nothing of a bond's order. Symmetric and antisymmetric compare a bridge's bonds to like atoms, and otherwise the like bonds of the atom that is named first. A force constant is the Cartesian one between the bond's two atoms, along the bond, and not a valence one.", "intensities": "An intensity is the usual double-harmonic one, per mole of cells, for only the named directions of the field. The normal one is from the slope of the whole cell's dipole, so it includes the slab's screening, and is that for a field in the vacuum. That slope is found from the forces in fields of ±0.1 V/Å. The in-plane one sums both directions, from PBEsol's Born charges by perturbation theory, with no dipole correction. These are rough on so few k-points, and what their sum misses zero by is taken off the slab's own heavy atoms. ", "anharmonicity": "“With anharmonicity” is an estimate for stretches of H, which takes each bond as a Morse oscillator whose exponent is from DFT's forces at ±0.06 Å, with one exponent for all of a carbon's H. It's rough for hydrogen-bonded groups."}, "known_errors": ["Against 31 measured bands of groups on semiconductors, r²SCAN+rVV10's wavenumbers (with anharmonicity for stretches of H, and otherwise harmonic) are a median 0.6% off, or 12 cm⁻¹, with 12 too high. 30 are within 6%, and the worst is 7% off. Of 23 differences of 20 cm⁻¹ or more between like bands, 23 have the right sign, and their median error is 30%. That passed our marks, which were a median of 2.5%, nine in ten within 6%, four signs in five, and differences to 50%.", "Intensities weren't checked on surfaces. In 21 measured bands of 8 small gases, r²SCAN+rVV10's are a median 18% off, and lie between 0.7 and 1.6 times the measured ones, which are themselves unsure by 10 to 20%.", "On 10 structures, letting one more shell of atoms move moved the bands above 1200 cm⁻¹ by a median of under 0.1% (at most 0.9%), and moved or split the lower ones by a median 0.7% (at most 7.4%). The former's intensities of over 10 km/mol changed by a median of under 1% (at most 87%).", "On 10 structures, a cutoff of 800 eV with finer grids (or on a metal a finer k-mesh and semicore shells) moved the bands above 1200 cm⁻¹ by a median 0.4% (at most 0.9%), and moved or split the lower ones by a median 0.2% (at most 2.1%). The former's intensities of over 10 km/mol changed by a median 3% (at most 25%).", "Wavenumbers are unscaled, and are for this one structure at rest, with its periodic images moving in phase. Overtones, Fermi resonances, line widths, temperature, other conformers and sites, and coupling to groups that are held are all left out."], "after_the_step": {"moving_atoms": "Ge₂Si₂H₆", "modes_given": "18 of 30", "bands": [{"assignment": "antisymmetric Si–H stretch of SiH₃ on Ge", "at": "Si159 Si160", "modes": 4, "harmonic_per_cm": {"r²SCAN+rVV10": 2217, "rev-vdW-DF2": 2148, "PBEsol": 2150}, "range_per_cm": [2214, 2221], "with_anharmonicity_per_cm": 2140, "harmonic_with_D_per_cm": 1602, "bond_Å": {"r²SCAN+rVV10": 1.485, "rev-vdW-DF2": 1.496, "PBEsol": 1.499}, "force_constant_eV_per_Å2": 16.7}, {"assignment": "symmetric Si–H stretch of SiH₃ on Ge", "at": "Si159 Si160", "modes": 2, "harmonic_per_cm": {"r²SCAN+rVV10": 2201, "rev-vdW-DF2": 2129, "PBEsol": 2130}, "with_anharmonicity_per_cm": 2124, "harmonic_with_D_per_cm": 1566, "bond_Å": {"r²SCAN+rVV10": 1.485, "rev-vdW-DF2": 1.496, "PBEsol": 1.499}, "force_constant_eV_per_Å2": 16.7}, {"assignment": "antisymmetric deformation of SiH₃ on Ge", "at": "Si159 Si160", "modes": 4, "harmonic_per_cm": {"r²SCAN+rVV10": 938, "rev-vdW-DF2": 905, "PBEsol": 887}, "range_per_cm": [936, 942], "harmonic_with_D_per_cm": 672}, {"assignment": "umbrella of SiH₃ on Ge", "at": "Si159 Si160", "modes": 2, "harmonic_per_cm": {"r²SCAN+rVV10": 854, "rev-vdW-DF2": 823, "PBEsol": 798}, "range_per_cm": [846, 865], "by_field_per_cm": {"normal": 865, "in_plane": 846}, "harmonic_with_D_per_cm": 633}, {"assignment": "rock of SiH₃ on Ge", "at": "Si159 Si160", "modes": 4, "harmonic_per_cm": {"r²SCAN+rVV10": 511, "rev-vdW-DF2": 487, "PBEsol": 477}, "range_per_cm": [502, 515], "harmonic_with_D_per_cm": 382, "normal_intensity_km_per_mol": {"r²SCAN+rVV10": 0.6, "rev-vdW-DF2": 0.7, "PBEsol": 0.5}}, {"assignment": "Ge–Si stretch of SiH₃ on Ge", "at": "Si159 Si160", "modes": 2, "harmonic_per_cm": {"r²SCAN+rVV10": 351, "rev-vdW-DF2": 336, "PBEsol": 341}, "harmonic_with_D_per_cm": 338, "normal_intensity_km_per_mol": {"r²SCAN+rVV10": 0.0, "rev-vdW-DF2": 0.0, "PBEsol": 0.0}, "in_plane_intensity_km_per_mol": {"PBEsol": 0.6}, "bond_Å": {"r²SCAN+rVV10": 2.372, "rev-vdW-DF2": 2.388, "PBEsol": 2.375}, "force_constant_eV_per_Å2": 8.6}], "agreement": "rev-vdW-DF2's wavenumbers lie a mean 3.8% below r²SCAN+rVV10's, and it agrees on the order of 2 of 2 pairs of bands 20 to 200 cm⁻¹ apart. PBEsol's wavenumbers lie a mean 4.6% below r²SCAN+rVV10's, and it agrees on the order of 2 of 2 pairs of bands 20 to 200 cm⁻¹ apart.", "positions_Å": "Ge11 8.36 7.69 13.79; Ge12 10.86 7.69 13.79; Si159 7.53 7.74 16.01; Si160 11.68 7.64 16.02; H161 11.45 8.95 16.68; H162 10.97 6.58 16.78; H163 13.14 7.34 16.02; H164 7.75 6.43 16.67; H165 6.08 8.06 16.01; H166 8.25 8.79 16.78"}, "difference_spectrum": {"about": "r²SCAN+rVV10's harmonic spectrum of the moving groups alone, after the step less before, for a field along the normal, with Gaussian lines 20 cm⁻¹ wide at half height. These are its largest peaks above 1010 cm⁻¹ that come from the bands given, each as the km/mol of one line of the same height. A band that only shifts makes a loss beside a gain, though one of the two can be too low or too weak to be listed. Gases aren't included. Nor are any groups that were held, whose intensities can change by as much or more, as an adsorbate screens or turns them.", "peaks": [{"per_cm": 2202, "mostly": "symmetric Si–H stretch of SiH₃ on Ge"}]}, "notes": ["No bands were calculated before the step, where the reacting site has only bare atoms."], "run_times": ["r²SCAN+rVV10 relaxation in VASP, after a rough warm-up in PBEsol (166 atoms): 1,470 s on 32 vCPUs (AMD EPYC).", "r²SCAN+rVV10 force constants and dipole derivatives by finite differences in VASP, after a rough warm-up in PBEsol, 3 runs (166 atoms): 5,929 to 15,130 s each on 32 vCPUs (AMD EPYC).", "r²SCAN+rVV10 forces in two fields along the normal in VASP, after a rough warm-up in PBEsol (166 atoms): 1,035 s on 32 vCPUs (AMD EPYC).", "rev-vdW-DF2 relaxation in VASP, after a rough warm-up in PBEsol (166 atoms): 1,356 s on 16 vCPUs (AMD EPYC).", "rev-vdW-DF2 force constants and dipole derivatives by finite differences in VASP, after a rough warm-up in PBEsol, 2 runs (166 atoms): 9,529 to 16,472 s each on 16 vCPUs (AMD EPYC).", "rev-vdW-DF2 forces in two fields along the normal in VASP, after a rough warm-up in PBEsol (166 atoms): 1,403 s on 16 vCPUs (AMD EPYC).", "PBEsol relaxation in VASP, after a rough warm-up in PBEsol (166 atoms): 559 s on 16 vCPUs (AMD EPYC).", "PBEsol force constants and dipole derivatives by finite differences in VASP, after a rough warm-up in PBEsol, 2 runs (166 atoms): 5,183 to 5,546 s each on 16 vCPUs (AMD EPYC).", "PBEsol Born charges by perturbation theory in VASP, after a rough warm-up in PBEsol (166 atoms): 2,755 s on 16 vCPUs (AMD EPYC).", "PBEsol forces in two fields along the normal in VASP, after a rough warm-up in PBEsol (166 atoms): 830 s on 16 vCPUs (AMD EPYC)."]}